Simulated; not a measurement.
{"formula": "BaSnAs2", "space_group": "I4/mcm", "property": "Mössbauer parameters", "of": {"nucleus": "119Sn"}, "method": {"name": "r²SCAN+rVV10", "program": "dft", "known_error": "These runs use's own PAW data, which differ from the ground state's."}, "notes": ["The parameters are for atoms at rest. Velocities are for the γ ray of 23.87 keV. The splitting has the sign of eQVzz, for the excited level's tabulated quadrupole moment Q of −132 mb (Stone, IAEA, INDC(NDS)-0833, 2021).", "The isomer shift is against CaSnO₃ or SnO₂, from the density at the nucleus by a straight line that is fitted to the measured shifts of 27 sites. How well it ranks similar crystals hasn't been tested.", "Spin–orbit coupling is left out, which can move the gradients at and beside Sn. In our tests it moved some heavy elements' by next to nothing, and Bi's in Bi₂Se₃ by over half."], "caution": "The crystal's structure or ground state is in some doubt; see the notes after the results.", "values": {"sites": {"Sn": {"isomer_shift_mm_per_s": 1.81, "quadrupole_splitting_mm_per_s": 0.13, "Vzz_1e21_V_per_m2": -1.56, "asymmetry": 0, "Vzz_axis": "along c"}}}, "structure": {"cell": {"a": 7.981, "c": 7.059}, "sites": [["Ba", "4a", 0, 0, 0.25], ["Sn", "4b", 0, 0.5, 0.25], ["As", "8h", 0.1771, 0.6771, 0]], "relaxed_in": "r²SCAN+rVV10", "starting_structure": "a calculated one, made by putting other elements into a structure from the Materials Project or the Crystallography Open Database and relaxing it with the learned potential PET-OMat"}, "ground_state": {"method": "r²SCAN+rVV10", "program": "dft", "energy_above_hull_meV_per_atom": 1, "magnetic_order": "none"}, "notes_on_the_results": {"notes": ["By Löwdin's projections in the DFT code, Sn's valence shell holds 1.30 s and 2.20 p electrons, of which the p orbital along the axis of Vzz holds 0.71 electrons, and the two across it 0.74 each on average. These counts move charge from anions to cations, so they compare only between sites with like neighbours, and to about 0.03 electron. In our tests an imbalance of under 0.2 electron followed the gradient poorly. In a few test crystals an s electron was worth about +3.6 mm/s of shift, and a p electron −0.4.", "The remaining notes are on the crystal's structure and ground state.", "The ground state's bands, in r²SCAN+rVV10, touch or overlap only slightly, and that functional can close a real gap."]}, "run_times": {"this_property": ["r²SCAN+rVV10 single point with electric field gradients (8 atoms, 1,944 k-points): 1.9 min on 4 vCPUs (Intel Xeon).", "r²SCAN+rVV10 single point with electric field gradients on a coarser k-mesh as a check (8 atoms, 864 k-points): 18 s on 4 vCPUs (Intel Xeon).", "r²SCAN+rVV10 single point (8 atoms, 192 k-points): 21 s on 4 vCPUs (AMD EPYC).", "Together these used 10 vCPU-minutes."]}}